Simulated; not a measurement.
{"formula": "Rb4KNp3O12", "space_group": "Im-3m", "property": "relaxed structure and formation energy", "method": {"name": "r²SCAN", "program": "dft", "known_error": "On compounds of Pa to Cm in our tests, with or without rVV10, it missed over 50 measured formation enthalpies by 0.07 to 0.08 eV per atom and 147 volumes by 2.2% on average."}, "notes": ["A learned potential took the relaxation's first steps, and DFT finished it. No distortion of lower symmetry was looked for, except any that an order of spins or orbitals brings, so the crystal may be unstable against one.", "The values with spin–orbit coupling rest on a further run, with no atom moved and the spins started along c. All the others leave it out. With Pa to Cm we haven't tested the coupling's effect on the formation energy against measurement, and it can differ much between functionals and between programs.", "The hull is built from a list of measured and predicted phases of these elements, in the same method. Most of those were relaxed by a learned potential and then loosely by DFT, which in a few left the potential's cell as it was.", "In our tests the cohesive energies of Th to Cm missed by up to 1 eV per atom.", "A label such as O1 counts that element's sites, in the structure's order.", "The formation energy is relative to bcc Rb, bcc K, α-Np and O₂ molecules.", "Our list of phases has no other structure of this formula, so none was compared.", "A partly filled 5f shell has several states in r²SCAN, and a calculation can end in one that is up to 0.1 eV per atom above the lowest, with another gap and another ranking of the magnetic orders.", "The moments on neptunium are the spins alone, without the orbital moment, which opposes the spin and is usually as large or larger. The real moments on neptunium, and their order, may be quite different, or they may vanish.", "Neptunium has no stable isotope, so this crystal is radioactive.", "With spin–orbit coupling a gap in r²SCAN is usually too narrow, so it needn't be nearer the real one than the gap without.", "r²SCAN can choose the wrong magnetic order, or give one to a crystal that really has none."], "caution": "Some of these results are doubtful; see the notes after them.", "structure": {"cell": {"a": 8.771}, "sites": [["Rb", "8c", 0.25, 0.25, 0.25], ["K", "2a", 0, 0, 0], ["Np", "6b", 0, 0.5, 0.5], ["O", "12d", 0.25, 0, 0.5], ["O", "12e", 0.2897, 0, 0]], "relaxed_in": "r²SCAN", "before_relaxation": {"source": "a calculated one from the Alexandria database", "space_group": "Im-3m", "cell": {"a": 8.855}, "sites": [["Rb", "8c", 0.25, 0.25, 0.25], ["K", "2a", 0, 0, 0], ["Np", "6b", 0, 0.5, 0.5], ["O", "12d", 0.25, 0, 0.5], ["O", "12e", 0.2891, 0, 0]]}}, "values": {"formation_energy_eV_per_atom": -2.704, "energy_above_hull_meV_per_atom": 0, "cohesive_energy_eV_per_atom": 5.25, "band_gap_eV": 0.57, "gap_is_direct": false, "least_direct_gap_eV": 0.6, "density_g_per_cm3": 6.32, "volume_Å3_per_atom": 16.87, "magnetic_order": "antiferromagnetic", "kind_of_order_is_decided_in_this_method": true, "net_moment_μB_per_formula_unit": 0.0, "formation_energy_with_spin_orbit_eV_per_atom": -2.74, "band_gap_with_spin_orbit_eV": 0.4, "dimensions_of_bonding": 3, "is_polar": false, "nearest_neighbours_Å": {"Np–O": 1.84, "K–O": 2.54, "Rb–O": 3.1}, "neighbours": {"Rb": "12 O (6 at 3.10 and 6 at 3.12 Å) [RbO₁₂ cuboctahedron]", "K": "6 O at 2.54 Å [KO₆ octahedron]", "Np": "6 O (2 at 1.84 and 4 at 2.19 Å, the nearest two 180° apart) [NpO₆ octahedron, uneven bonds]", "O1": "2 Np at 2.19 Å (180° apart) and 4 Rb at 3.10 Å", "O2": "1 Np at 1.84 Å, 1 K at 2.54 Å and 4 Rb at 3.12 Å"}, "shortest_distances_of_other_pairs_Å": {"Rb–K": 3.8, "Rb–Np": 3.8}, "lowest_mixture_of_other_formulas": [{"formula": "Rb2NpO4", "space_group": "I4/mmm", "share_of_atoms": 0.7, "formation_energy_eV_per_atom": -2.708, "structure_is_from": "the Materials Project"}, {"formula": "K2Np2O7", "space_group": "Imma", "share_of_atoms": 0.275, "formation_energy_eV_per_atom": -2.895, "structure_is_from": "Alexandria"}, {"formula": "O2", "space_group": "C2/m", "share_of_atoms": 0.025, "formation_energy_eV_per_atom": -0.028, "structure_is_from": "the Materials Project"}], "energy_above_that_mixture_meV_per_atom": -12}, "notes_on_the_results": {"notes": ["Through its 6 O, Np shares corners with 4 Np (Np–O–Np 180°). That count leaves out Rb and K.", "The relaxed crystal is itself among the listed phases, one from Alexandria.", "The starting structure's symmetry leaves electrons in a partly filled degenerate level, so strains that split it were tried too, and led to this state.", "Spin–orbit coupling, which the search of orders leaves out, splits an f shell's levels by itself, so the real crystal may gain nothing by distorting.", "A distortion to a lower symmetry shifts atoms by up to 0.07 Å, which is averaged out in the structure that is given. Before that averaging, 1/3 of Np has 6 O (2 at 1.85 and 4 at 2.12 Å) and 2/3 has 6 O (2 at 1.84, 2 at 2.19 and 2 at 2.27 Å).", "The band gap is indirect, from Γ to H. The least direct gap lies at H. r²SCAN puts the filled 5f levels of neptunium too high and the empty ones too low, so the real gap may be much wider than r²SCAN's, as it was by 1.5 to 2 eV in our tests of three dioxides.", "Spin–orbit coupling changes the gap by at most a third, and on average narrows the direct gaps by under a third of the least one, so the bands are taken not to be inverted by it."]}, "run_times": {"relaxation_and_ground_state": ["The learned potential PET-OMat, first guess at the structure, which DFT may not use (20 atoms): 8 s on 4 vCPUs (AMD EPYC).", "r²SCAN single point, 14 runs (20 atoms): from 25 s (5×5×5 k-mesh, light settings) to 3.1 min (4×4×4 k-mesh, spin-polarised, light settings) on 4 vCPUs (Intel Xeon), summing to 19 min.", "r²SCAN single point, 30 runs (spin-polarised): from 19 s to 3.4 min (both of those: 40 atoms, 54 k-points, light settings) on 16 vCPUs (Intel Xeon), summing to 30 min.", "r²SCAN relaxation, 3 runs (20 atoms, 5×5×5 k-mesh, spin-polarised): from 50 s (5 steps) to 4.6 min (10 steps) on 16 vCPUs (Intel Xeon), summing to 10 min.", "r²SCAN single point with band energies, 3 runs (20 atoms, spin-polarised): from 36 s (32 k-points, bands at 11 k-points) to 94 s (108 k-points, bands at 97 k-points) on 16 vCPUs (Intel Xeon), summing to 2.9 min.", "r²SCAN+SOC single point with band energies, 2 runs (20 atoms, 32 k-points): 2.6 min (bands at 11 k-points) and 7.4 min (with a search for the band edges over many further k-points) on 16 vCPUs (Intel Xeon).", "Together these used 15 vCPU-hours."]}}